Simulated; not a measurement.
{"formula": "K2PuI4Cl2", "space_group": "C2/m", "property": "electric field gradients and quadrupole couplings", "method": {"name": "r²SCAN+U (U = 1 eV on Pu)", "program": "dft", "known_error": "In our tests on 74 crystals, none a known magnet or with a U, 83 quadrupole couplings lay typically 10% from the measured ones, but small ones can be far off, and in four salts with nearly degenerate d orbitals Fe's Mössbauer splittings were mostly 1.6 to 3 times too large."}, "notes": ["The gradients are for atoms at rest. Vzz is the tensor's principal value of largest size. A coupling is the size of eQVzz/h, for the isotope's tabulated quadrupole moment Q (Stone, IAEA, INDC(NDS)-0833, 2021).", "Spin–orbit coupling is left out, which can move the gradients at and beside Pu and I. In our tests it moved some heavy elements' by next to nothing, and Bi's in Bi₂Se₃ by over half.", "The gradients are those of the magnetic state, whose order, uneven filling of the orbitals or slight distortion can give a site a gradient or an asymmetry that the structure's symmetry forbids. Where it makes a site's atoms differ, the largest is given. An NQR line leaves out the hyperfine field of that order, which would split it.", "The remaining notes are on the crystal's structure and ground state.", "r²SCAN+U can choose the wrong magnetic order, or give one to a crystal that really has none."], "caution": "The crystal's structure or ground state is in some doubt; see the notes after the results.", "structure": {"cell": {"a": 13.46, "b": 8.215, "c": 8.309, "beta": 128.16}, "sites": [["K", "4i", 0.2486, 0, 0.7799], ["Pu", "2a", 0, 0, 0], ["I", "8j", 0.044, 0.2541, 0.2983], ["Cl", "4i", 0.2352, 0, 0.1475]], "relaxed_in": "r²SCAN+U (U = 1 eV on Pu)", "starting_structure": "a calculated one, made by putting other elements into a structure from the Materials Project or the Crystallography Open Database and relaxing it with the learned potential PET-OMat"}, "values": {"sites": {"K": {"Vzz_1e21_V_per_m2": -1.12, "asymmetry": 0.01, "isotope": "39K", "quadrupole_coupling_size_MHz": 1.63, "highest_NQR_line_MHz": 0.816}, "Pu": {"Vzz_1e21_V_per_m2": null}, "I": {"Vzz_1e21_V_per_m2": 16.6, "asymmetry": 0.54, "isotope": "127I", "quadrupole_coupling_size_MHz": 276, "highest_NQR_line_MHz": 78.8}, "Cl": {"Vzz_1e21_V_per_m2": 3.86, "asymmetry": 0.09, "Vzz_axis": "towards a neighbouring Pu", "isotope": "35Cl", "quadrupole_coupling_size_MHz": 7.62, "highest_NQR_line_MHz": 3.82}}}, "ground_state": {"method": "r²SCAN+U", "program": "dft", "energy_above_hull_meV_per_atom": 76, "magnetic_order": "antiferromagnetic"}, "notes_on_the_results": {"notes": ["In 10²¹ V/m², Vzz comes out as −36.9 (asymmetry 0.39) at Pu. That isn't given as a value, since the f shell may be partly filled, and this calculation can't be relied on for which of its orbitals are filled.", "By Löwdin's projections, Cl's p orbital along the axis of Vzz holds 1.75 electrons, and the two across it 1.85 each on average. These counts move charge from anions to cations, so they compare only between sites with like neighbours, and to about 0.03 electron. In our tests an imbalance of under 0.2 electron followed the gradient poorly.", "The remaining notes are on the crystal's structure and ground state.", "The ground state's moments on plutonium are the spins alone, without the orbital moments that spin–orbit coupling brings. The real moments on plutonium, and their order, may be quite different, or they may vanish.", "The electrons with a U may settle in several states, and this is the lowest that a search found in this cell."]}, "run_times": {"this_property": ["r²SCAN+U single point with electric field gradients (18 atoms, 64 k-points, spin-polarised): 54 s on 16 vCPUs (AMD EPYC).", "r²SCAN+U single point (18 atoms, 64 k-points, spin-polarised): 2.6 min on 16 vCPUs (Intel Xeon).", "Together these used 56 vCPU-minutes."]}}